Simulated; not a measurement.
{"formula": "Na3H2I", "space_group": "Immm", "property": "refractive index and optical absorption", "method": {"name": "r²SCAN by independent particles, moved to HSE06's gap, without excitons, local fields, phonons or spin–orbit coupling", "program": "dft", "known_error": "In our tests on 54 crystals with direct gaps over 1.2 eV, it missed the refractive index measured below the gap by 3% on average, while Abbe numbers were about a quarter too high, and absorption near the edge was often only half the measured."}, "notes": ["If p, d or f levels of I form a band edge, spin–orbit coupling mixes them, which can shrink the spread between polarisations.", "The onsets rest on HSE06's gap, which is too narrow in such halides, and leave out excitons, which lower a real edge and so take back part of that error. In our tests on five, that gap lay from 1.5 eV under the measured edge of absorption to 0.3 above it.", "Coordinates of k are in the reciprocal axes of the conventional cell.", "The remaining notes are on the crystal's structure and ground state.", "The gap in r²SCAN is typically 20 to 30% too narrow, by our tests."], "values": {"refractive_index_at_long_wavelengths": 1.76, "electronic_permittivity": 3.1, "refractive_index_at_589_nm": 1.81, "refractive_index_at_589_nm_by_polarisation": {"along a": 1.81, "along b": 1.8, "along c": 1.81}, "birefringence_at_long_wavelengths": 0.009, "birefringence_at_589_nm": 0.01, "abbe_number": 22, "onset_of_direct_absorption_at_1_per_μm_eV": 5.05, "onset_above_band_gap_eV": 0.43, "onset_of_direct_absorption_at_10_per_μm_eV": 5.41, "direct_absorption_at_589_nm_per_μm": 0, "efficiency_of_an_ideal_solar_cell_0.5_μm_thick_by_direct_absorption_percent": 0.0}, "structure": {"cell": {"a": 4.288, "b": 4.712, "c": 12.08}, "sites": [["Na", "2a", 0, 0, 0], ["Na", "4j", 0.5, 0, 0.2735], ["H", "4i", 0, 0, 0.1913], ["I", "2c", 0.5, 0.5, 0]], "relaxed_in": "r²SCAN", "starting_structure": "a calculated one from the Alexandria database"}, "ground_state": {"method": "r²SCAN", "program": "dft", "energy_above_hull_meV_per_atom": 23, "magnetic_order": "none"}, "notes_on_the_results": {"notes": ["Every transition is moved up by 0.48 eV, which makes the least direct gap 4.98 eV, as in HSE06. The band gap in HSE06 is 4.62 eV, and without phonons nothing is absorbed between the two.", "The transition across r²SCAN's least direct gap, at the zone-boundary point k = (0.5, 0.5, 0), is allowed: its Kane energy 2|p|²/m is 1.07 eV, as a mean over polarisations (1.7 along a, 1.5 along b and 0.00 along c).", "Some polarisation reaches 1 per μm at 5.01 eV, and at 5.34 eV all of them do, a spread of 0.33 eV. By axis, it is first reached at 5.01 eV along a, 5.02 eV along b and 5.34 eV along c.", "Up to 12 eV, the mean ε₂, smoothed by 0.1 eV, has a peak of 6.5 at 7.0 eV."]}, "run_times": {"this_property": ["HSE06 single point with band energies (6 atoms, 48 k-points, bands at 9 k-points): 10 s on 16 vCPUs (Intel Xeon).", "r²SCAN single point with independent-particle optics (6 atoms, 144 k-points, 48 bands, k·p interpolation between the k-points): 28 s on 4 vCPUs (AMD EPYC).", "r²SCAN single point with independent-particle optics (6 atoms, 144 k-points, 1 k-point for the optics, 15 empty bands): 10 s on 4 vCPUs (Intel Xeon).", "Together these used 5.2 vCPU-minutes."]}}